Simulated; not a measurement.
{"formula": "Li4SrP2", "space_group": "R-3m", "property": "point defect", "of": {"defect": "V on Li's site", "site": ["Li", "6c", 0, 0, 0.1377]}, "method": {"name": "DD-RSH-CAM supercell at one k-point, with the atoms held where r²SCAN left them after a search in PBEsol, and corrected for its size", "program": "VASP 6.6.1, with our DFT code for the band gap and the permittivities, and pydefect 0.10.1 for the correction", "known_error": "Only four levels of V to Ni in semiconductors were checked, which were 0.5 eV from measured ones on average and up to 1.2."}, "notes": ["The remaining notes are on the crystal's structure and ground state.", "The gap in r²SCAN is typically 20 to 30% too narrow, by our tests."], "caution": "Some of these results are doubtful; see the notes after them.", "values": {"stable_charges": null, "transition_levels": null}, "structure": {"cell": {"a": 4.284, "c": 23.526}, "sites": [["Li", "6c", 0, 0, 0.1377], ["Li", "6c", 0, 0, 0.4298], ["Sr", "3a", 0, 0, 0], ["P", "6c", 0, 0, 0.2458]], "relaxed_in": "r²SCAN", "starting_structure": "a calculated one from the Materials Project"}, "ground_state": {"method": "r²SCAN", "program": "our DFT code", "energy_above_hull_meV_per_atom": 0, "magnetic_order": "none"}, "notes_on_the_results": {"notes": ["Charges from +4 to −2 were calculated, in a supercell of 49 atoms whose images lie 10.2 Å apart. There, at one mean-value k-point, away from Γ, VASP relaxed 37 defect structures with PBEsol, and then, with r²SCAN, the best at each charge that the defect held. A relaxation stops, often at its first step in the second functional, once it is predicted to gain under 4 meV more in the first or 8 meV in the second, and that gain is counted. One that runs out of steps may have up to 50 meV left. The size correction (after Kumagai and Oba) uses a static permittivity of 13.2 to 17.6 by axis. Of two sites it is on the one that is lowest at a charge of +4, by 1.35 eV in PBEsol. Its other charges were started only there, and on another site its levels may differ.", "VASP then ran DD-RSH-CAM on seven of the defect's structures and on the perfect cell, with the atoms held. Those are the states that were stable in r²SCAN or might become so, with any other spin that lay lowest in PBEsol but that neither of the two could hold, and the hybrid hasn't tested any other charge. The valence-band top is the perfect cell's highest level, moved by r²SCAN's step from its k-point to the true top, and the gap of 1.9 eV is DD-RSH-CAM's by our DFT code. DD-RSH-CAM's share of exact exchange falls from 100% at short range to 15% at long range, which is the inverse of the crystal's electronic permittivity, and is half way between at 0.4 Å.", "Its levels in DD-RSH-CAM aren't settled, since at a charge of 0 and −1 a carrier has a wide orbital, which in so small a cell gains up to 0.3 eV too much by exchange with itself.", "Counting from the valence-band top, the study from r²SCAN's energies, in HSE06's gap of 1.7 eV, has (+2/+1) at 0.61 eV; (+1/0) at 1.27 eV; (0/−1) at 1.54 eV. That puts (+2/+1) 1.04 eV, (+1/0) 0.38 eV and (0/−1) 0.11 eV below HSE06's conduction-band bottom.", "These further numbers aren't settled. By DD-RSH-CAM's own states, at +4, +3, +2, +1, 0, −1 and −2, (+2/+1) lies 0.29 eV above the valence-band top, (+1/0) lies 0.26 eV below the conduction-band bottom and (0/−1) lies 0.00 eV below the conduction-band bottom. The energy of so spread an electron depends on the cell. At its one k-point, the perfect crystal's lowest empty level lies 0.41 eV above the conduction-band bottom, and the electron gains up to 0.29 eV by exchange with itself."]}, "run_times": {"this_property": ["Our DFT code, r²SCAN DFPT permittivity and Born charges with their ground state (7 atoms, 196 k-points, further k-points of its own for the field's response): 11 s on 16 vCPUs (AMD EPYC).", "Our DFT code, RPA@r²SCAN dielectric matrix at one q-point with its ground state (7 atoms, 4 k-points, 1,119 empty bands, 150 eV screening cutoff): 5 s on 16 vCPUs (AMD EPYC).", "Our DFT code, DD-RSH-CAM single point (7 atoms, 196 k-points): 30 s on 16 vCPUs (Intel Xeon).", "Our DFT code, DD-RSH-CAM's screened stand-in single point with band energies (7 atoms, 196 k-points, bands at 1 k-point): 52 s on 16 vCPUs (Intel Xeon).", "Our DFT code, r²SCAN single point (7 atoms, 81 k-points): 5 s on 4 vCPUs (AMD EPYC).", "Our DFT code, HSE06 single point with band energies (7 atoms, 196 k-points, bands at 1 k-point): 28 s on 16 vCPUs (Intel Xeon).", "Our DFT code, r²SCAN single point with band energies (7 atoms, 196 k-points, bands at 4 k-points): 3 s on 4 vCPUs (AMD EPYC).", "Our DFT code, r²SCAN DFPT Γ-point phonons, permittivity and Born charges with their ground state (7 atoms, 196 k-points, further k-points of its own for the field's response): 18 s on 16 vCPUs (AMD EPYC).", "pydefect, finite-size charge corrections, 43 runs: 2 to 4 s each on 4 vCPUs, summing to 1.8 min.", "Its runs, timed or not, include those on the perfect crystal, and the semilocal search for the defect's structures."]}}